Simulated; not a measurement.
{"property": "XPS core-level shifts at a defect", "host": "α-quartz SiO₂", "formula": "SiO2", "space_group": "P3_221", "defect": "Mg on a site of Si next to Sn on a site of Si", "symbol": "Mg_Si–Sn_Si(-2)", "charge": -2, "series": ["Core-level shifts of Sn in α-quartz SiO₂", "Core-level shifts of Mg in α-quartz SiO₂", "Core-level shifts of the host's atoms around a guest on a site of Si next to Sn on a site of Si in α-quartz SiO₂"], "method": "Every value is calculated by DFT, and not measured, in the plane-wave PAW program VASP 6.6.1. The cell has 144 sites, on a lattice from r²SCAN in our DFT code, with one mean-value k-point, a cutoff of 410 eV and the PAW files Mg_GW, O, Si_GW and Sn_d. The start is the lowest state of this charge in an earlier search of many sites, shapes and spins, in r²SCAN and HSE06. Its relaxation is in the meta-GGA r²SCAN, as a closed shell. That state's bonds, charges and core levels are used to choose at most three atoms, within 5.5 Å of the defect. On that structure, r²SCAN, the screened hybrid HSE06 and the GGA PBEsol give each one's binding energy as the difference of two total energies (ΔSCF), without and with a whole core hole. Its electron leaves the cell, the valence electrons relax, and the atoms and the other core electrons are held. The hole has no spin, and there is no spin–orbit coupling. Such an energy holds a constant of the PAW file, so only its shift is given, from a reference in the same supercell. Our own code aligns each cell with the perfect one by its far atoms' core levels, and takes out the potential of a charged defect's images, as Kumagai and Oba's point charges (Phys. Rev. B 89, 195205) in the crystal's calculated static permittivity. Bader charges are from critic2, with the smooth valence density summed in the whole density's basins, so they can differ from all-electron ones. The warm-ups start from neutral atoms' density, which in a charged cell draws a harmless warning from VASP's mixer (BRMIX).", "definitions": "A positive shift is to a higher binding energy. It's that between two peaks of one sample, with one Fermi level, in the limit of few defects. A defect that moves the Fermi level also moves all the peaks together, which isn't counted. A charged defect's own potential is counted, with no screening by free carriers or by a nearby defect of the other sign. The initial-state part is from the Kohn–Sham core level in the ground state, and the screening part is the rest, which is negative where the electrons screen the hole better than at the reference. The final state is the one that an SCF with a closed shell reached, and there are no satellites, widths or intensities. Few atoms lie beside a dilute defect, so a shift doesn't show that its peak could be seen. A small v is a vacancy.", "lab_check": "This method missed its lab check, whose mark was a mean miss of 25%. On 36 shifts of a host's atom with one or two known bonds changed, r²SCAN's mean miss was 0.63 eV, or 56% of the measured shifts' mean size (59% in HSE06 and 52% in PBEsol). Of the 34 that were measured at 0.3 eV or more, it gave 33 the right sign and 1 almost no shift, but it gave the smaller shift of Si–H in silicon the wrong sign. All are lines of O, C, Si, Ge or As, so no metal's line was checked, and none was measured at a lone defect in a bulk crystal. They are of the same bond at a surface, at an interface or in a film, where its strain, screening and charge differ. Our shift was too large in 13 of the 14 where our defect was charged (mostly O–H), and too small in 15 of the 22 where it was neutral. On 6 shifts between two forms of a guest, mostly in heavily doped or implanted samples, r²SCAN's mean miss was 2.55 eV (89%), with every sign right. Most of that miss is from two shifts in SiO₂ between forms of opposite charge, which it made about 2.5 times too large.", "known_error": "In our tests in r²SCAN, a cell about twice as large moved 35 shifts at 16 charged defects by a mean 0.02 eV (1.5% of their mean size) and at most 0.08, and 12 shifts at 6 neutral ones by a mean 0.04 eV (6%) and at most 0.15, at a deep defect in silicon. A cutoff of 600 eV with harder PAW files for the light elements moved 20 shifts by a mean 0.01 eV (0.7%). Like atoms' core levels in the perfect cells differ by up to 0.04 eV, and mostly by under 0.01, so a shift of under 0.1 eV means little. Searching 61 defects again, with three times the random moves, found a lower state at 7 of their 183 stable charges (4%).", "notes": ["In our test on one pair of gas molecules, the frozen core of this PAW file for Mg made the Mg 2p shift 13% larger than all-electron ΔSCF's in PySCF."], "lines": [{"line": "Sn 3d", "atom": "Sn1", "which": "the defect's own Sn", "neighbours_in_r²SCAN": "4 O at 1.87 to 1.96 Å", "Bader_charge_in_r²SCAN_e": 2.43, "against": "the line of Sn_Si(0) in the same crystal", "shift_eV": {"r²SCAN": -2.39, "HSE06": -2.39, "PBEsol": -2.34}, "agreement_between_methods": "The three methods agree on the sign. They span 0.05 eV, or 2% of their mean size.", "parts_in_r²SCAN_eV": {"initial_state": -2.33, "screening": -0.06}, "alignment_and_images_included_in_r²SCAN_eV": -1.45, "reference_sites_in_r²SCAN": [{"neighbours": "4 O at 1.91 to 1.92 Å", "Bader_charge_e": 2.53}]}, {"line": "Mg 2p", "atom": "Mg2", "which": "the defect's own Mg", "neighbours_in_r²SCAN": "4 O at 1.87 to 1.93 Å", "Bader_charge_in_r²SCAN_e": 1.66, "against": "the line of Mg_Si(-2) in the same crystal", "shift_eV": {"r²SCAN": 0.17, "HSE06": 0.17, "PBEsol": 0.16}, "agreement_between_methods": "The three methods agree on the sign. They span 0.01 eV, or 6% of their mean size.", "parts_in_r²SCAN_eV": {"initial_state": 0.28, "screening": -0.11}, "alignment_and_images_included_in_r²SCAN_eV": 0.13, "reference_sites_in_r²SCAN": [{"neighbours": "4 O at 1.89 to 1.90 Å", "Bader_charge_e": 1.66}]}, {"line": "O 1s", "atom": "O3", "which": "the O whose bonds the defect changes most, or one of several such, which is on or near a site of its own, 1.9 Å from the nearest part of the defect", "neighbours_in_r²SCAN": "1 Sn at 1.87 Å and 1 Mg at 1.93 Å", "Bader_charge_in_r²SCAN_e": -1.24, "against": "the line of O in the perfect crystal", "shift_eV": {"r²SCAN": -4.43, "HSE06": -4.43, "PBEsol": -4.26}, "agreement_between_methods": "The three methods agree on the sign. They span 0.17 eV, or 4% of their mean size.", "parts_in_r²SCAN_eV": {"initial_state": -3.25, "screening": -1.18}, "alignment_and_images_included_in_r²SCAN_eV": -1.38, "reference_sites_in_r²SCAN": [{"neighbours": "2 Si at 1.61 to 1.62 Å", "Bader_charge_e": -1.62}]}], "structure_in_r²SCAN": {"shape": "One Sn lies 0.35 Å from a 4-fold site of Si, with 4 O at 1.87 to 1.96 Å. One Mg lies 0.38 Å from a 4-fold site of Si, with 4 O at 1.87 to 1.93 Å. Those two atoms are 3.14 Å apart.", "largest_force_eV_per_Å": 0.02, "triplet_above_the_closed_shell_at_this_structure_and_k_point_eV": 4.44, "nearest_and_most_shifted_atoms": {"columns": "atom, x, y and z (Å from the defect's middle), Bader charge (e), and initial-state shift (eV; Mg 2p, O 1s, Si 2p and Sn 3d) from its own site in the perfect crystal, or for one of the defect's own atoms from its reference", "rows": ["Sn1 0.391 -1.218 -0.910 +2.43 -2.33", "Mg2 -0.391 1.218 0.910 +1.66 +0.28", "O3 -0.865 0.129 -0.607 -1.24 -3.25", "O4 -1.058 2.846 0.285 -1.58 -3.82", "O5 1.462 1.061 1.229 -1.59 -3.67", "O6 -1.255 0.404 2.380 -1.58 -3.86", "O7 1.641 -1.957 0.385 -1.46 -1.87", "O8 -0.500 -2.843 -1.531 -1.48 -1.89", "O9 1.645 -0.862 -2.380 -1.46 -1.86", "Si10 -2.762 0.613 2.711 +3.20 -2.49", "Si11 -1.930 3.045 -0.996 +3.20 -2.42", "Si12 2.198 0.580 2.523 +3.21 -2.37", "Si13 2.152 0.563 -2.893 +3.22 -1.60", "Si14 2.138 -3.395 0.839 +3.22 -1.50", "Si15 -0.396 -3.805 -2.794 +3.22 -1.46", "O16 -1.011 3.499 3.230 -1.62 -1.31"]}, "references": {"Mg_Si(-2)": "One Mg lies on a 4-fold site of Si, with 4 O at 1.89 to 1.90 Å.", "Sn_Si(0)": "One Sn lies on a 4-fold site of Si, with 4 O at 1.91 to 1.92 Å."}, "primitive_cell_Å": ["4.9192 0.0000 0.0000", "-2.4596 4.2602 0.0000", "0.0000 0.0000 5.4160"], "supercell_matrix": [[-2, 1, 0], [-2, -3, 0], [2, 1, 2]], "nearest_image_Å": 13}, "run_times": ["r²SCAN relaxation in VASP, with core levels and a triplet's single point, 2 runs (144 atoms): 785 to 1,152 s each on 16 vCPUs (AMD EPYC).", "r²SCAN relaxation of the perfect cell in VASP, with core levels and Bader charges (144 atoms): 271 s on 16 vCPUs (Intel Xeon).", "r²SCAN relaxation in VASP, with core levels, a triplet's single point and Bader charges (144 atoms): 1,082 s on 16 vCPUs (AMD EPYC).", "r²SCAN single point in VASP, and its Bader charges in critic2, 4 runs (144 atoms): 145 to 213 s each on 16 vCPUs (AMD EPYC, Intel Xeon).", "r²SCAN single points without a core hole and with each, in VASP, from a semilocal warm-up, 4 runs (144 atoms): 248 to 1,260 s each on 16 vCPUs (AMD EPYC, Intel Xeon).", "HSE06 single point without a core hole, in VASP, from a semilocal warm-up, 4 runs (144 atoms): 608 to 944 s each on 16 vCPUs (AMD EPYC, Intel Xeon).", "HSE06 single point with a core hole, in VASP, from a semilocal warm-up, 6 runs (144 atoms): 686 to 1,044 s each on 16 vCPUs (AMD EPYC).", "PBEsol single points without a core hole and with each, in VASP, from a semilocal warm-up, 4 runs (144 atoms): 157 to 355 s each on 16 vCPUs (AMD EPYC, Intel Xeon).", "PBEsol single point without a core hole, in VASP, from a semilocal warm-up (144 atoms): 74 s on 16 vCPUs (Intel Xeon)."]}